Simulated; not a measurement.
{"formula": "CaB4O7", "space_group": "P2_1/c", "property": "relaxed structure and ground state", "method": {"name": "revPBE+D3", "program": "dft", "in_general": "The crystal is relaxed with density functional theory in a plane-wave PAW code, using revPBE+D3, with spin. That is revPBE, a GGA functional, with the D3(BJ) correction for dispersion forces. DFT starts from a learned potential's guess (PET-MAD or PET-OMat) where that lies near the starting structure, and from the starting structure too where the guess goes far. A few collinear magnetic orders are tried wherever a moment survives, and the relaxation keeps the starting symmetry unless such an order lowers it. All this is at 0 K, for perfectly ordered crystals, without zero-point energy, spin–orbit coupling or a Hubbard U."}, "structure": {"cell": {"a": 7.811, "b": 9.952, "c": 14.468, "beta": 121.61}, "sites": [["Ca", "4e", 0.0179, 0.118, 0.3475], ["Ca", "4e", 0.363, 0.0805, 0.0667], ["B", "4e", 0.0849, 0.5671, 0.6811], ["B", "4e", 0.126, 0.709, 0.5502], ["B", "4e", 0.2226, 0.107, 0.8018], ["B", "4e", 0.2264, 0.1815, 0.2095], ["B", "4e", 0.277, 0.6705, 0.8679], ["B", "4e", 0.2931, 0.5858, 0.0356], ["B", "4e", 0.3071, 0.106, 0.6555], ["B", "4e", 0.4374, 0.7075, 0.541], ["O", "4e", 0.0095, 0.1468, 0.9266], ["O", "4e", 0.0705, 0.0227, 0.8011], ["O", "4e", 0.1216, 0.6529, 0.043], ["O", "4e", 0.1485, 0.2513, 0.2612], ["O", "4e", 0.1996, 0.0498, 0.1778], ["O", "4e", 0.2202, 0.5752, 0.9163], ["O", "4e", 0.223, 0.6667, 0.761], ["O", "4e", 0.2601, 0.6361, 0.5379], ["O", "4e", 0.2739, 0.0351, 0.7265], ["O", "4e", 0.3152, 0.0535, 0.5717], ["O", "4e", 0.3233, 0.2464, 0.6657], ["O", "4e", 0.3868, 0.7192, 0.4263], ["O", "4e", 0.3976, 0.1102, 0.9115], ["O", "4e", 0.4718, 0.665, 0.0932]], "relaxed_in": "revPBE+D3", "starting_structure": "a measured one from the Crystallography Open Database", "before_relaxation": {"space_group": "P2_1/c", "cell": {"a": 7.85, "b": 9.95, "c": 14.381, "beta": 120.96}, "sites": [["Ca", "4e", 0.0176, 0.1179, 0.3476], ["Ca", "4e", 0.3633, 0.0809, 0.0667], ["B", "4e", 0.083, 0.568, 0.681], ["B", "4e", 0.131, 0.709, 0.551], ["B", "4e", 0.221, 0.108, 0.802], ["B", "4e", 0.224, 0.18, 0.208], ["B", "4e", 0.278, 0.673, 0.869], ["B", "4e", 0.29, 0.586, 0.035], ["B", "4e", 0.303, 0.106, 0.654], ["B", "4e", 0.436, 0.707, 0.541], ["O", "4e", 0.008, 0.147, 0.926], ["O", "4e", 0.069, 0.025, 0.802], ["O", "4e", 0.121, 0.654, 0.044], ["O", "4e", 0.149, 0.25, 0.261], ["O", "4e", 0.197, 0.049, 0.178], ["O", "4e", 0.219, 0.577, 0.916], ["O", "4e", 0.221, 0.668, 0.761], ["O", "4e", 0.259, 0.637, 0.538], ["O", "4e", 0.272, 0.037, 0.725], ["O", "4e", 0.31, 0.054, 0.57], ["O", "4e", 0.317, 0.248, 0.663], ["O", "4e", 0.386, 0.719, 0.426], ["O", "4e", 0.397, 0.11, 0.912], ["O", "4e", 0.471, 0.665, 0.093]]}}, "values": {"volume_Å3_per_atom": 9.98, "density_g_per_cm3": 2.71, "formation_energy_eV_per_atom": -2.542, "band_gap_eV": 6.0, "least_direct_gap_eV": 6.0, "magnetic_order": "none"}, "measured": ["The calculation began from the structure of COD 1531019 (Zayakina and Brovkin, Kristallografiya, 1977)."], "notes_on_the_results": {"notes": ["Relaxed CaB₄O₇: space group P2_1/c, 96 atoms in the primitive cell, 9.98 Å³ per atom, 2.71 g/cm³", "Neighbours: Ca1 has 8 O at 2.35 to 2.90 Å. Ca2 has 8 O (7 at 2.26 to 2.57 and 1 at 3.07 Å) [1 more O at 3.33 Å]. B1, B3, B6 and B8 have 4 O at 1.43 to 1.55 Å. B2, B4, B5 and B7 have 3 O at 1.35 to 1.41 Å. O1 and O13 have 2 B at 1.41 to 1.55 Å (116 to 128° apart) and 2 Ca at 2.42 to 2.62 Å. O2, O4, O5, O6, O11 and O12 have 2 B at 1.37 to 1.52 Å (117 to 137° apart) and 1 Ca at 2.35 to 2.54 Å. O3 and O8 have 2 B (1 at 1.36 to 1.38 and 1 at 1.54 to 1.55 Å) (117 to 120° apart) and 1 Ca at 2.26 to 2.37 Å. O7 and O10 have 2 B at 1.35 to 1.48 Å (125 to 129° apart) and 1 Ca at 2.74 to 2.90 Å. O9 has 2 B at 1.38 and 1.52 Å (121° apart) and 2 Ca at 2.47 and 3.07 Å. O14 has 2 B at 1.43 Å (109° apart). The shortest Ca–B distance is 2.86 Å and Ca–Ca 3.90 Å.", "Formation energy: −2.542 eV per atom, from fcc Ca (space group Fm-3m), α-rhombohedral B (space group R-3m) and O₂ molecules.", "Magnetism: no moments survive from a start with parallel spins.", "Band gap (revPBE+D3): 6.00 eV, direct, at Γ."]}, "run_times": {"this_calculation": ["The learned potential PET-MAD, first guess at the structure, which DFT may not use (96 atoms): 63 s on 4 vCPUs (AMD EPYC).", "revPBE+D3 single point, 2 runs (96 atoms): 21 s (12 k-points, spin-polarised) and 24 s (54 k-points) on 16 vCPUs (AMD EPYC).", "revPBE+D3 relaxation (96 atoms, 12 k-points, 7 steps): 22 s on 16 vCPUs (AMD EPYC).", "revPBE+D3 single point with band energies, 2 runs (96 atoms, 12 k-points): 25 s (bands at 15 k-points) and 6.9 min (bands at 55 k-points) on 16 vCPUs.", "s-dftd3, D3 dispersion energies at several volumes (96 atoms): 2 s on 4 vCPUs (AMD EPYC).", "Together these used 2.3 vCPU-hours."]}}